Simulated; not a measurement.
{"formula": "Ta4Nb4Tc", "space_group": "I4/mmm", "property": "orbital make-up of the electronic states", "method": {"name": "r²SCAN, with Löwdin's projections of the states", "program": "our DFT code", "known_error": "In our tests on 61 crystals, our DFT code and VASP agreed within 0.05 eV on a centre and 1 point on a share nine times in ten, but another choice of orbitals often changes a share by 10 to 60% of itself, and typically moves a centre by 0.1 eV, or by 0.3 for an early metal's d and 0.7 for a metal's p."}, "notes": ["Our DFT code projects the states on free atoms' orbitals, made orthogonal by Löwdin's method, and our own script averages over energy, so counts and shares are approximate.", "A shell's centre is the mean energy of the middle 80% of its filled states, over all its element's atoms, and its marks are the means around their 10% and 90% points. Its count includes its share of the bonds, so a formally empty shell has one too.", "Energies are from the Fermi level, and states are counted down to −12 eV, or −17 for Ta 5d and Nb 4d. A shell may have gaps between its marks, so its centre is a mean and needn't be a level. Weight in a distant band can pull a mark far out, and the centre too.", "Densities of states are of both spins, and are converged to about 5%, except beside narrow peaks and in dips. Those at the Fermi level are averaged over about 0.1 eV, so beside a steep edge they take in its tail.", "The rest of the states lies in shells that aren't named, such as most elements' outer s, or in no orbital, as between the atoms. Most metals' empty p shells aren't projected on, so their neighbours' counts and shares take in part of that weight.", "These states are calculated without spin–orbit coupling, which would split Ta 5d."], "structure": {"cell": {"a": 9.851, "c": 3.243}, "sites": [["Ta", "8h", 0.3387, 0.3387, 0], ["Nb", "8i", 0.3341, 0, 0], ["Tc", "2a", 0, 0, 0]], "relaxed_in": "r²SCAN", "starting_structure": "a calculated one from the Alexandria database"}, "values": {"filled_shells": {"Ta 5d": {"electrons_per_atom": 3.9, "centre_eV": -1.93, "lower_mark_eV": -3.8, "upper_mark_eV": -0.4}, "Nb 4d": {"electrons_per_atom": 4.3, "centre_eV": -1.7, "lower_mark_eV": -3.6, "upper_mark_eV": -0.3}, "Tc 4d": {"electrons_per_atom": 6.1, "centre_eV": -2.34, "lower_mark_eV": -4.0, "upper_mark_eV": -0.8}}, "states_at_the_fermi_level_per_eV_per_atom": 1.08, "mean_states_per_eV_per_atom_in_ranges_from_the_fermi_level": {"−1.5 to 0 eV": 1.33, "−0.3 to 0 eV": 1.24, "0 to 0.3 eV": 0.92, "0 to 1.5 eV": 0.52}, "shares_at_the_fermi_level_percent": {"Nb 4d": 46, "Ta 5d": 35, "Tc 4d": 5, "the rest": 14}, "states_at_the_fermi_level_per_eV_per_atom_of_its_element": {"Ta 5d": 0.84, "Nb 4d": 1.11, "Tc 4d": 0.52}}, "ground_state": {"method": "r²SCAN", "program": "our DFT code", "energy_above_hull_meV_per_atom": 10, "magnetic_order": "none"}, "notes_on_the_results": {"notes": ["Within 1.5 eV of the Fermi level the density of states, per eV and atom and averaged over about 0.1 eV, is highest (1.51) at −0.40 eV. It stays above half of that from −2.23 to +0.28 eV, which reaches beyond those 1.5 eV. Within 1.5 eV of the Fermi level it is lowest (0.33) at +0.95 eV."]}, "run_times": {"this_property": ["Our DFT code, r²SCAN single point with density of states (9 atoms, 12×12×12 k-mesh, 21×21×21 k-mesh for the density of states): 79 s on 16 vCPUs (Intel Xeon)."]}}